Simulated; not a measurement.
{"formula": "Y4Bi2Sb", "space_group": "I-42d", "property": "orbital make-up of the electronic states", "method": {"name": "r²SCAN+rVV10, with Löwdin's projections of the states", "program": "our DFT code", "known_error": "In our tests on 61 crystals, our DFT code and VASP agreed within 0.05 eV on a centre and 1 point on a share nine times in ten, but another choice of orbitals often changes a share by 10 to 60% of itself, and typically moves a centre by 0.1 eV, or by 0.3 for an early metal's d and 0.7 for a metal's p."}, "notes": ["Our DFT code projects the states on free atoms' orbitals, made orthogonal by Löwdin's method, and our own script averages over energy, so counts and shares are approximate.", "A shell's centre is the mean energy of the middle 80% of its filled states, over all its element's atoms, and its marks are the means around their 10% and 90% points. Its count includes its share of the bonds, so a formally empty shell has one too.", "Energies are from the Fermi level, and states are counted down to −17 eV. A shell may have gaps between its marks, so its centre is a mean and needn't be a level. Weight in a distant band can pull a mark far out, and the centre too.", "Densities of states are of both spins, and are converged to about 5%, except beside narrow peaks and in dips. Those at the Fermi level are averaged over about 0.1 eV, so beside a steep edge they take in its tail.", "The rest of the states lies in shells that aren't named, such as most elements' outer s, or in no orbital, as between the atoms. Most metals' empty p shells aren't projected on, so their neighbours' counts and shares take in part of that weight.", "The d shell of Y is wide enough to take in part of the neighbours' states, so its weight in the filled states and at the Fermi level can be too high.", "These states are calculated without spin–orbit coupling, which would split Bi 6p and Sb 5p.", "The remaining notes are on the crystal's structure and ground state.", "r²SCAN+rVV10 can give a metal moments that are too large, or that the real one lacks, and can choose the wrong order."], "structure": {"cell": {"a": 9.293, "c": 9.328}, "sites": [["Y", "16e", 0.0725, 0.1793, 0.2985], ["Bi", "8d", 0.3773, 0.25, 0.125], ["Sb", "4a", 0, 0, 0]], "relaxed_in": "r²SCAN+rVV10", "starting_structure": "a calculated one from the Alexandria database"}, "values": {"filled_shells": {"Y 4d": {"electrons_per_atom": 2.1, "centre_eV": -2.37, "lower_mark_eV": null, "upper_mark_eV": -0.4}, "Bi 6s": {"electrons_per_atom": 1.6, "centre_eV": -11.54, "lower_mark_eV": -11.9, "upper_mark_eV": -10.7}, "Bi 6p": {"electrons_per_atom": 3.8, "centre_eV": -3.07, "lower_mark_eV": -4.5, "upper_mark_eV": -1.9}, "Sb 5s": {"electrons_per_atom": 1.5, "centre_eV": -10.0, "lower_mark_eV": -10.1, "upper_mark_eV": -9.1}, "Sb 5p": {"electrons_per_atom": 3.8, "centre_eV": -3.21, "lower_mark_eV": -4.6, "upper_mark_eV": -2.0}}, "states_at_the_fermi_level_per_eV_per_atom": 0.42, "mean_states_per_eV_per_atom_in_ranges_from_the_fermi_level": {"−1.5 to 0 eV": 0.31, "−0.3 to 0 eV": 0.38, "0 to 0.3 eV": 0.74, "0 to 1.5 eV": 0.74}, "shares_at_the_fermi_level_percent": {"Y 4d": 86, "Bi 6p": 4, "Sb 5p": 2, "the rest": 8}, "states_at_the_fermi_level_per_eV_per_atom_of_its_element": {"Y 4d": 0.63, "Bi 6s": 0.005, "Bi 6p": 0.057, "Sb 5s": 0.005, "Sb 5p": 0.054}}, "ground_state": {"method": "r²SCAN+rVV10", "program": "our DFT code", "energy_above_hull_meV_per_atom": 44, "magnetic_order": "ferromagnetic"}, "notes_on_the_results": {"notes": ["Part of Y 4d lies far down, among the s bands, which pull its lower mark down to −7.2 eV, so that isn't given as a value.", "Within 1.5 eV of the Fermi level the density of states, per eV and atom and averaged over about 0.1 eV, is highest (1.02) at +0.45 eV. It stays above half of that from +0.03 to +0.88 eV. Within 1.5 eV of the Fermi level it is lowest (0.026) at −1.05 eV."]}, "run_times": {"this_property": ["Our DFT code, r²SCAN+rVV10 single point with density of states (14 atoms, 6×6×6 k-mesh, 10×10×10 k-mesh for the density of states, spin-polarised): 3.7 min on 16 vCPUs (Intel Xeon)."]}}